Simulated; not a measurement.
{"formula": "CsHg5Cl11", "space_group": "C2/m", "property": "dielectric response", "method": {"name": "r²SCAN perturbation theory for the field, and r²SCAN+rVV10 finite displacements for the vibrations, at 0 K", "program": "dft", "known_error": "In our tests against measurements, in r²SCAN, electronic permittivities of main-group and closed-shell compounds were typically 4% too high (65 crystals), and static ones under 20 were 4% off (85, mostly measured at room temperature)."}, "notes": ["The indices and the reflectance, at normal incidence, hold well below the gap and above the vibrations, and the polarisability is by Clausius and Mossotti's relation. A single permittivity is a mean over directions, and the single index and the reflectance follow from the mean electronic permittivity. The principal indices are listed lowest first, and the birefringence is their spread.", "Tensors have x along a and y in the plane of a and b, and a Born tensor is that of the atom at its site's listed position, with a row for each direction of the field. An element's sites are numbered in the structure's order.", "The listed frequencies are harmonic, at Γ and transverse, with each degenerate set given once. Stability away from Γ wasn't calculated.", "The values leave out spin–orbit coupling.", "The remaining notes are on the crystal's structure and ground state.", "The gap of a halide in r²SCAN+rVV10 is typically 25 to 35% too narrow, by our tests."], "structure": {"cell": {"a": 11.666, "b": 13.979, "c": 6.624, "beta": 119.34}, "sites": [["Cs", "2a", 0, 0, 0], ["Hg", "2b", 0, 0.5, 0], ["Hg", "8j", 0.186, 0.1706, 0.6863], ["Cl", "2c", 0, 0, 0.5], ["Cl", "4i", 0.3476, 0, 0.6072], ["Cl", "8j", 0.0768, 0.2247, 0.3022], ["Cl", "8j", 0.204, 0.3757, 0.9256]], "relaxed_in": "r²SCAN+rVV10", "starting_structure": "a measured one from the Crystallography Open Database"}, "values": {"static_permittivity": 11.9, "electronic_permittivity": 3.45, "ionic_permittivity": 8.48, "refractive_index": 1.86, "principal_refractive_indices": [1.799, 1.799, 1.971], "birefringence": 0.173, "reflectance_below_the_gap": 0.09, "electronic_polarisability_Å3_per_formula_unit": 50.6, "static_permittivity_tensor": [[13.6, 0, 2.44], [0, 15.6, 0], [2.44, 0, 6.63]], "electronic_permittivity_tensor": [[3.26, 0, 0.12], [0, 3.24, 0], [0.12, 0, 3.86]], "born_charges_e": [{"site": "Cs", "mean": 1.36, "tensor": [[1.32, 0, -0.13], [0, 1.25, 0], [-0.26, 0, 1.5]]}, {"site": "Hg1", "mean": 1.94, "tensor": [[2.13, 0, 0.41], [0, 1.5, 0], [0.61, 0, 2.17]]}, {"site": "Hg2", "mean": 2.07, "tensor": [[1.93, 0.15, 0.1], [0.25, 1.98, -0.02], [0.14, -0.12, 2.31]]}, {"site": "Cl1", "mean": -1.55, "tensor": [[-1.36, 0, -0.26], [0, -2.07, 0], [-0.25, 0, -1.22]]}, {"site": "Cl2", "mean": -0.96, "tensor": [[-0.84, 0, -0.24], [0, -0.84, 0], [-0.31, 0, -1.2]]}, {"site": "Cl3", "mean": -1.04, "tensor": [[-1.18, -0.36, 0.05], [-0.35, -0.8, 0.23], [0, 0.19, -1.14]]}, {"site": "Cl4", "mean": -0.99, "tensor": [[-0.85, 0.18, -0.03], [0.19, -0.94, -0.08], [0, -0.04, -1.18]]}], "infrared_active_frequencies_cm-1": [23, 31, 34, 34, 41, 46, 50, 53, 59, 71, 73, 85, 87, 88, 100, 108, 108, 120, 125, 147, 156, 173, 293, 293, 335, 342, 350], "permittivity_that_each_adds": [0.85, 0.03, 0.04, 0.89, 0.16, 0.59, 0.08, 0.69, 0.1, 2.7, 1.68, 0.09, 0.06, 0.12, 0.04, 0.13, 0.01, 0.01, 0.0, 0.01, 0.01, 0.05, 0.0, 0.0, 0.14, 0.01, 0.01], "other_optical_frequencies_cm-1": [32, 39, 40, 49, 53, 57, 74, 85, 89, 95, 101, 111, 127, 149, 154, 162, 279, 286, 298, 340, 344], "highest_polar_longitudinal_frequency_cm-1": 357}, "ground_state": {"method": "r²SCAN+rVV10", "program": "dft", "energy_above_hull_meV_per_atom": 0, "magnetic_order": "none"}, "notes_on_the_results": {"notes": ["Light that passes straight through the layers has indices of 1.799 and 1.971, which differ by 0.173.", "For a field straight across the layers the static permittivity is 15.6. Of the 8.48 that the ions add to the mean permittivity, 2.70 comes from the vibration at 71 cm⁻¹ (kinetic energy 75% Cl and 20% Hg), 1.68 from that at 73 cm⁻¹ (69% Cl, 17% Cs and 14% Hg) and 0.89 from that at 34 cm⁻¹ (87% Hg and 13% Cl). The lowest vibration that adds 0.1 or more is at 23 cm⁻¹ (83% Hg and 11% Cs), and adds 0.85. The polar vibrations' mean frequency, weighted by what each adds and taken over inverse squares, is 46 cm⁻¹.", "The lowest optical vibration's kinetic energy is 83% Hg and 11% Cs, and the highest one's 76% Cl and 24% Hg.", "The structure's symmetry forbids piezoelectricity."]}, "run_times": {"this_property": ["r²SCAN+rVV10 finite-difference Γ-point phonons with their ground state (17 atoms, 24 k-points): 1.7 min on 16 vCPUs (AMD EPYC).", "r²SCAN DFPT permittivity and Born charges with their ground state (17 atoms, 24 k-points, further k-points of its own for the field's response): 38 s on 16 vCPUs (AMD EPYC).", "Together these used 38 vCPU-minutes."]}}